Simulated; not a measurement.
{"formula": "Sc3Ga4", "space_group": "I4/mmm", "property": "electric field gradients and quadrupole couplings", "method": {"name": "r²SCAN", "program": "dft", "known_error": "In our tests on 74 crystals, 83 quadrupole couplings of various elements lay typically 10% from the measured ones, and within 25% four times in five, though small ones can be far off."}, "notes": ["The gradients are for atoms at rest. Vzz is the tensor's principal value of largest size. A coupling is the size of eQVzz/h, for the isotope's tabulated quadrupole moment Q (Stone, IAEA, INDC(NDS)-0833, 2021). A site's number counts its element's sites in the structure's order."], "caution": "Some of these results are doubtful; see the notes after them.", "values": {"sites": {"Sc1": {"Vzz_1e21_V_per_m2": 5.52, "asymmetry": 0.0, "isotope": "45Sc", "quadrupole_coupling_size_MHz": 29.4, "highest_NQR_line_MHz": 6.29}, "Sc2": {"Vzz_1e21_V_per_m2": -0.91, "asymmetry": 0.0, "isotope": "45Sc", "quadrupole_coupling_size_MHz": 4.82, "highest_NQR_line_MHz": 1.03}, "Ga": {"Vzz_1e21_V_per_m2": -6.6, "asymmetry": 0.95, "Vzz_axis": "at right angles to c", "isotope": "69Ga", "quadrupole_coupling_size_MHz": 27.3, "highest_NQR_line_MHz": 15.5}}}, "structure": {"cell": {"a": 6.638, "c": 6.059}, "sites": [["Sc", "2a", 0, 0, 0], ["Sc", "4d", 0, 0.5, 0.25], ["Ga", "8h", 0.3034, 0.3034, 0]], "relaxed_in": "r²SCAN", "starting_structure": "a calculated one from the Alexandria database"}, "ground_state": {"method": "r²SCAN", "program": "dft", "energy_above_hull_meV_per_atom": 56, "magnetic_order": "none"}, "notes_on_the_results": {"notes": ["By Löwdin's projections, Ga's p orbital along the axis of Vzz holds 0.89 electrons, and the two across it 0.79 each on average. These counts move charge from anions to cations, so they compare only between sites with like neighbours, and to about 0.03 electron. In our tests an imbalance of under 0.2 electron followed the gradient poorly.", "At Sc1 and Sc2, a coarser mesh of k-points may change the gradient by up to a quarter, or by 0.04 × 10²¹ V/m² where it is small.", "Where the asymmetry is near 1, Vzz's sign and axis say little.", "The remaining notes are on the crystal's structure and ground state.", "Another structure of this formula, one from Alexandria in space group Immm, lies 27 meV per atom below the crystal."]}, "run_times": {"this_property": ["r²SCAN single point with electric field gradients (7 atoms, 2,916 k-points): 16 s on 16 vCPUs (Intel Xeon).", "r²SCAN single point with electric field gradients (7 atoms, 1,372 k-points): 22 s on 4 vCPUs (Intel Xeon).", "r²SCAN single point (7 atoms, 9×9×9 k-mesh): 33 s on 4 vCPUs (Intel Xeon).", "Together these used 7.9 vCPU-minutes."]}}